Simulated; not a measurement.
{"formula": "BaMgZn2Ga", "space_group": "Imm2", "property": "relaxed structure and formation energy", "method": {"name": "r²SCAN", "program": "dft", "known_error": "On alloys and other crystals with few anions or none in our tests, it missed measured formation enthalpies by 0.05 eV per atom and volumes by 1.5% on average. Its competing phases and elements may have used any of our builds. Put on one zero, their energies agreed within 0.13 meV per atom in nine of ten, but about one magnetic run in fifty ended in another state."}, "notes": ["A learned potential took the relaxation's first steps, and DFT finished it. No distortion of lower symmetry was looked for, except any that an order of spins or orbitals brings, so the crystal may be unstable against one.", "The hull is built from a list of measured and predicted phases of these elements, in the same method. Most of those were relaxed by a learned potential and then loosely by DFT, which in a few left the potential's cell as it was.", "The states at the Fermi level are averaged over about 0.1 eV.", "A label such as Zn1 counts that element's sites, in the structure's order.", "Our list of phases has no other structure of this formula, so none was compared."], "structure": {"cell": {"a": 4.579, "b": 4.647, "c": 11.145}, "sites": [["Ba", "2a", 0, 0, 0], ["Mg", "2b", 0, 0.5, 0.2531], ["Zn", "2a", 0, 0, 0.6159], ["Zn", "2b", 0, 0.5, 0.7554], ["Ga", "2a", 0, 0, 0.3815]], "relaxed_in": "r²SCAN", "before_relaxation": {"source": "a calculated one from the Alexandria database", "space_group": "Imm2", "cell": {"a": 4.579, "b": 4.642, "c": 11.461}, "sites": [["Ba", "2a", 0, 0, 0], ["Mg", "2b", 0, 0.5, 0.2519], ["Zn", "2a", 0, 0, 0.6154], ["Zn", "2b", 0, 0.5, 0.7543], ["Ga", "2a", 0, 0, 0.3816]]}}, "values": {"formation_energy_eV_per_atom": -0.265, "energy_above_hull_meV_per_atom": 60, "cohesive_energy_eV_per_atom": 2.17, "band_gap_eV": 0.0, "states_at_fermi_level_per_eV_per_atom": 0.53, "unenhanced_sommerfeld_coefficient_mJ_per_K2_per_mol_of_atoms": 1.25, "density_g_per_cm3": 5.07, "volume_Å3_per_atom": 23.71, "magnetic_order": "none", "dimensions_of_bonding": 3, "is_polar": true, "nearest_neighbours_Å": {"Zn–Ga": 2.61, "Mg–Ga": 2.73, "Ba–Zn": 3.51}, "neighbours": {"Ba": "8 Zn (4 at 3.51, 2 at 3.58 and 2 at 3.65 Å), 4 Ga at 3.52 Å and 4 Mg (2 at 3.58 and 2 at 3.65 Å)", "Mg": "2 Ga at 2.73 Å, 6 Zn (2 at 2.75 and 4 at 3.26 Å) and 4 Ba (2 at 3.58 and 2 at 3.65 Å) [distorted cuboctahedron]", "Zn1": "1 Ga at 2.61 Å, 2 Mg at 2.75 Å, 2 Zn at 2.80 Å and 4 Ba at 3.51 Å", "Zn2": "2 Ga at 2.69 Å, 2 Zn at 2.80 Å, 4 Mg at 3.26 Å and 4 Ba (2 at 3.58 and 2 at 3.65 Å) [distorted cuboctahedron]", "Ga": "3 Zn (1 at 2.61 and 2 at 2.69 Å), 2 Mg at 2.73 Å and 4 Ba at 3.52 Å"}, "lowest_mixture_of_other_formulas": [{"formula": "BaZn5", "space_group": "Cmcm", "share_of_atoms": 0.48, "formation_energy_eV_per_atom": -0.26, "structure_is_from": "the Materials Project"}, {"formula": "BaMg2Ga2", "space_group": "I4/mmm", "share_of_atoms": 0.4, "formation_energy_eV_per_atom": -0.389, "structure_is_from": "OQMD"}, {"formula": "BaMgGa", "space_group": "P4/nmm", "share_of_atoms": 0.12, "formation_energy_eV_per_atom": -0.372, "structure_is_from": "OQMD"}], "energy_above_that_mixture_meV_per_atom": 60}, "notes_on_the_results": {"notes": ["The formation energy is relative to bcc Ba, hcp Mg, hcp Zn and α-Ga.", "No lower state came from starting with parallel spins."]}, "run_times": {"relaxation_and_ground_state": ["The learned potential PET-MAD, first guess at the structure, which DFT may not use (5 atoms): 9 s on 4 vCPUs (AMD EPYC).", "r²SCAN single point, 5 runs (5 atoms): from 7 s (256 k-points, light settings) to 17 s (864 k-points) on 4 vCPUs (AMD EPYC), summing to 63 s.", "r²SCAN relaxation (5 atoms, 320 k-points, 5 steps): 16 s on 4 vCPUs (AMD EPYC).", "r²SCAN relaxation (5 atoms, 864 k-points, 4 steps): 9 s on 16 vCPUs (AMD EPYC).", "r²SCAN single point with band energies (5 atoms, 432 k-points, bands at 296 k-points): 29 s on 4 vCPUs (AMD EPYC).", "Together these used 10 vCPU-minutes."]}}